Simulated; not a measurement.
{"formula": "Cs2CaMgBi2", "space_group": "P-4m2", "property": "refractive index and optical absorption", "method": {"name": "r²SCAN with spin–orbit coupling, by independent particles, with the shift that would give HSE06's gap without the coupling, and without excitons, local fields or phonons", "program": "dft", "known_error": "In our tests it missed 15 measured gaps of compounds of Tl, Pb or Bi by 0.4 eV on average, mostly too low, and eight refractive indices were 4% too high."}, "notes": ["Each transition is smeared by 0.1 eV, which limits how well an onset is placed.", "The remaining notes are on the crystal's structure and ground state.", "Without spin–orbit coupling, the gap in r²SCAN+rVV10 of a compound of Pb, Bi or Po can be far wider than the real one, as it is in PbTe and Bi₂Te₃.", "With spin–orbit coupling a gap in r²SCAN+rVV10 is usually too narrow, so it needn't be nearer the real one than the gap without."], "caution": "Some of these results are doubtful; see the notes after them.", "structure": {"cell": {"a": 5.222, "c": 8.988}, "sites": [["Cs", "2g", 0, 0.5, 0.3603], ["Ca", "1a", 0, 0, 0], ["Mg", "1b", 0.5, 0.5, 0], ["Bi", "2g", 0, 0.5, 0.8089]], "relaxed_in": "r²SCAN+rVV10", "starting_structure": "a calculated one from the Open Quantum Materials Database"}, "values": {"refractive_index_at_long_wavelengths": 2.86, "electronic_permittivity": 8.18, "refractive_index_at_589_nm": 3.58, "refractive_index_at_589_nm_by_polarisation": {"across c": 3.61, "along c": 3.54}, "birefringence_at_long_wavelengths": 0.102, "birefringence_at_589_nm": 0.066, "abbe_number": null, "onset_of_direct_absorption_at_1_per_μm_eV": 1.07, "onset_above_band_gap_eV": 0.3, "onset_of_direct_absorption_at_10_per_μm_eV": 1.96, "direct_absorption_at_589_nm_per_μm": 16, "efficiency_of_an_ideal_solar_cell_0.5_μm_thick_by_direct_absorption_percent": 20.6}, "ground_state": {"method": "r²SCAN+rVV10", "program": "dft", "energy_above_hull_meV_per_atom": 1, "magnetic_order": "none"}, "notes_on_the_results": {"notes": ["Every transition is moved up by 0.08 eV, which without the coupling would make the least direct gap 1.33 eV, as in HSE06. The coupling narrows r²SCAN's least direct gap by 0.44 eV, to 0.80 eV, which the shift makes 0.88 eV. It narrows r²SCAN's band gap by 0.46 eV, and the same change turns the 1.23 eV in HSE06 into 0.77 eV.", "Some polarisation reaches 1 per μm at 0.98 eV, and at 1.18 eV all of them do, a spread of 0.21 eV. By axis, it is first reached at 0.98 eV across c and 1.18 eV along c.", "Up to 8 eV, the mean ε₂, smoothed by 0.1 eV, has a peak of 12 at 3.2 eV.", "Light of 589 nm lies above the direct gap, so the index there is the real part of a complex one, which we haven't tested and which can change fast with the wavelength. The mean index rises by 0.0200 from 656 to 486 nm, for an Abbe number of 129.0, which doesn't count, since the crystal absorbs at or near those wavelengths.", "Sunlight (AM1.5G) offers 56.6 mA/cm² above the band gap of 0.77 eV, of which a film 500 nm thick on a mirror, with no reflection at its front, absorbs 46.4 by direct transitions. With only the radiative loss of a perfect absorber with that gap, a film's efficiency would be 20.6%.", "Without the coupling, by the same functional and shift, absorption would reach 1 per μm at 1.41 eV, which is 0.18 eV above its band gap of 1.23 eV; the spread between polarisations would be 0.27 eV; at 589 nm the absorption would be 6.0 per μm and the index 3.49; a film's efficiency would be 27.0%."]}, "run_times": {"this_property": ["r²SCAN single point, 2 runs (6 atoms): 5 s (36 k-points) and 9 s (150 k-points) on 4 vCPUs (Intel Xeon).", "r²SCAN single point with band energies, 2 runs (6 atoms, 36 k-points): 8 s (bands at 12 k-points) and 11 s (bands at 46 k-points) on 4 vCPUs.", "HSE06 single point with band energies (6 atoms, 75 k-points, bands at 5 k-points): 15 s on 16 vCPUs (AMD EPYC).", "r²SCAN+SOC single point with band energies (6 atoms, 36 k-points, with a search for the band edges over many further k-points): 7 s on 16 vCPUs (AMD EPYC).", "r²SCAN+SOC single point with independent-particle optics (6 atoms, 128 k-points, 8,192-point k-mesh for the optics, 162 bands): 14 min on 16 vCPUs (Intel Xeon).", "r²SCAN single point with independent-particle optics (6 atoms, 128 k-points, 8,192-point k-mesh for the optics, 81 bands): 67 s on 16 vCPUs (AMD EPYC).", "r²SCAN single point with independent-particle optics (6 atoms, 64 k-points, 81 bands, k·p interpolation between the k-points): 23 s on 4 vCPUs (Intel Xeon).", "Together these used 4.2 vCPU-hours."]}}